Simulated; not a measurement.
{"material": "amorphous SiO₂/largely crystalline HfO₂ with an oxide layer of Nb, at 3.6×10¹⁴ cations/cm²", "family": "thinner and thicker dipole layers between amorphous silica and largely crystalline hafnia", "design": {"dopant": "Nb", "codopant": null, "share": 50, "cations": 4}, "added_cations_1e14_per_cm2": {"Nb": 3.63}, "method": "Learned potentials made this structure. NEP89 quenched the two films, and PET-MAD relaxed them, and then, with every mass set to 25 u, melted the middle of the stack at 5000 K, held it at 3200 K for 4.5 ps, cooled it to 1400 K in 9 ps and then to 100 K, and relaxed it. r²SCAN at 500 eV (PAW, Γ point, dipole correction) then relaxed it for up to 12 steps, towards 0.12 eV/Å. Atoms tagged 0 stayed where the potentials put them, and those tagged 2 moved as one body. The undoped stacks' and crystalline oxides' values were calculated beforehand in the DFT code, with the same PAW files. A threshold shift is the vacuum step of a blank, which is the same stack with a layer of HfO₂, less this stack's. The blank's layer has as many cations as this one. What HSE06 adds to the blank is taken from a blank with eight. No cell was tested for whether bonds still join the silica to the hafnia.", "check_against_measurements": "At this dose the method failed its check. With La, Al and Y, mean shifts from the blank were 0.165 V off, where predicting no shift gives 0.166, though the three came out in the measured order. From the stack with no layer, which wasn't the check's zero, they were 0.05 V off. The measured values were interpolated or scaled from other doses, and the other elements and quantities are unchecked at this one. No measured shift was compared for Nb.", "limits": "There is no silicon channel, gate metal or fixed charge, and the layer was put at the interface by hand. The potentials have no explicit long-range electrostatics. PET-MAD's energies favour large dipoles more than r²SCAN's do, so it probably exaggerates differences between layers. The slab's free faces can set its gap. The melt's height is fixed by an assumed volume for each oxide, which the added thickness mostly repeats.", "note": "This is one small glass. Its step scatters from glass to glass by 0.6 to 1.2 V, depending on the layer, so only the mean of many is a prediction. A state's shares are as the DFT code divides it among the atoms, and another division would give other shares.", "zero_of_the_shifts": "The blank only adds HfO₂ to HfO₂, which should shift nothing, yet its vacuum step lies 0.21 ± 0.05 V from that of the stack with no layer, for an unknown cause. So the zero of these shifts is unsure by about that much, and those from the blank were mostly more negative than the measured ones.", "threshold_shift_of_all_cells_V": {"mean": -0.245, "standard_error": 0.067, "cells": 128, "mean_from_the_stack_with_no_layer": -0.032}, "r2SCAN": {"vacuum_step_hafnia_less_silica_eV": -1.036, "slab_gap_eV": 3.229, "highest_filled_state_shares": {"O": 0.95, "Si": 0.0, "Hf": 0.04, "Nb": 0.01}, "lowest_empty_state_shares": {"O": 0.32, "Si": 0.02, "Hf": 0.03, "Nb": 0.64}, "threshold_shift_V": -0.839, "largest_force_left_eV_per_angstrom": 0.119, "dopants": {"Nb": {"effective_coordination_number": 3.95, "oxygen_bond_angstrom": 1.876, "share_of_its_oxygens_on_Si": 0.28, "share_of_its_oxygens_on_Hf": 0.67}}, "Si_O_Si_bridges": 43, "oxygens_on_one_Si": 10, "O_O_bonds": 0}, "structure_from_the_learned_potentials": {"cell_angstrom": [10.5, 10.5, 28.0], "elements": "O Si Si Si O O O Si O O O Si Si O Si O Si Si Si O Si O O Si O O O Si Si O O O O O Si O O Si O O Si O O O O Si O O Si O O O O Si O Si O O O Si Si O O Si O O O O O O O O Hf O O Hf O O O O Hf O O Hf Hf O Hf O O O Hf O Hf O O O O O Hf O Hf O O O Hf O O Hf O O Hf Hf O O Hf O O O O Hf Hf O O O O Hf O Hf O O Hf O O O Hf O O O Hf O Hf O O Hf O Nb O O Nb O Nb O Nb O O O O O", "tags": "11100011111001000110111001011001110001011000001100101011000001110010000121212211121221122211111221212111221211112122221122111122221211222222112111111111111111", "positions_angstrom": [[3.27, 1.927, 11.578], [4.636, 2.692, 11.108], [6.391, 7.399, 9.256], [1.159, 3.825, 6.069], [6.919, 7.622, 6.084], [6.469, 1.469, 6.306], [10.263, 4.09, 9.984], [9.044, 3.624, 10.936], [0.066, 1.66, 14.93], [7.687, 0.613, 11.287], [1.997, 0.281, 13.298], [8.874, 3.632, 6.394], [10.361, 4.846, 8.569], [1.751, 8.907, 18.826], [3.841, 4.795, 5.872], [1.033, 4.197, 7.655], [7.846, 0.888, 6.983], [7.199, 1.441, 9.942], [4.008, 9.078, 10.12], [4.77, 3.497, 5.473], [7.538, 6.162, 11.843], [9.916, 0.81, 10.216], [0.46, 8.062, 12.281], [8.081, 8.376, 6.968], [1.217, 0.791, 8.305], [8.529, 4.892, 11.74], [1.856, 8.238, 7.486], [1.984, 6.71, 15.102], [0.553, 10.458, 9.491], [8.982, 2.022, 6.687], [10.392, 9.069, 8.938], [5.612, 1.67, 10.264], [1.761, 5.529, 11.845], [5.33, 3.312, 12.455], [2.26, 1.358, 7.203], [3.602, 4.779, 7.472], [3.718, 9.927, 8.696], [9.222, 0.942, 11.662], [2.317, 4.683, 5.28], [7.896, 2.917, 10.027], [2.687, 0.439, 11.775], [7.567, 8.204, 8.528], [1.594, 2.268, 6.054], [10.159, 4.002, 5.442], [4.715, 6.122, 5.551], [6.066, 3.047, 6.356], [5.22, 4.646, 14.897], [5.499, 8.499, 10.02], [0.318, 7.854, 7.962], [0.245, 6.421, 8.735], [0.397, 9.486, 14.894], [8.157, 9.908, 6.427], [1.628, 10.37, 10.706], [4.162, 3.597, 8.414], [9.465, 2.507, 12.076], [6.055, 4.343, 13.514], [7.372, 3.883, 5.832], [3.384, 2.216, 8.015], [7.768, 0.681, 8.569], [3.17, 9.232, 7.32], [5.41, 7.195, 6.561], [4.178, 3.828, 10.019], [7.011, 6.404, 10.338], [0.46, 0.371, 14.046], [5.585, 6.609, 8.076], [2.811, 0.039, 6.426], [3.95, 9.957, 11.51], [9.612, 7.793, 6.841], [8.996, 4.578, 7.717], [4.389, 8.449, 6.629], [5.712, 3.369, 7.928], [0.362, 6.855, 14.891], [4.303, 10.468, 22.291], [4.293, 8.722, 18.903], [5.775, 10.469, 20.906], [3.695, 0.497, 15.183], [3.01, 8.725, 22.664], [8.295, 6.967, 20.712], [9.743, 3.207, 16.742], [8.032, 8.792, 14.887], [3.135, 3.426, 18.663], [8.298, 3.468, 20.713], [10.016, 10.448, 17.347], [4.303, 3.468, 22.294], [6.887, 5.221, 21.198], [7.665, 8.688, 19.044], [3.344, 10.379, 18.575], [5.77, 6.969, 20.904], [0.204, 1.718, 22.714], [0.203, 8.719, 22.717], [0.55, 1.74, 17.341], [4.4, 1.671, 18.817], [8.572, 3.575, 18.568], [7.078, 0.016, 17.077], [2.246, 5.223, 19.038], [3.05, 10.469, 20.706], [5.451, 8.717, 22.719], [10.017, 7.739, 17.711], [9.555, 3.468, 22.294], [2.322, 7.478, 16.54], [1.636, 5.223, 21.192], [2.132, 0.206, 16.694], [5.835, 7.548, 16.144], [9.672, 1.842, 18.856], [1.64, 1.72, 21.191], [0.519, 6.972, 20.901], [2.986, 7.842, 10.389], [6.89, 1.718, 21.199], [2.835, 2.335, 14.444], [7.131, 1.714, 19.027], [5.808, 1.705, 17.388], [9.646, 8.056, 13.83], [5.775, 3.469, 20.907], [7.913, 6.114, 16.801], [1.639, 8.721, 21.19], [0.524, 10.47, 20.901], [0.201, 5.22, 22.717], [5.448, 5.22, 22.72], [4.634, 10.448, 16.903], [6.119, 5.394, 16.935], [9.553, 6.969, 22.294], [8.301, 10.462, 20.714], [7.001, 5.065, 18.954], [1.842, 1.752, 19.012], [4.655, 3.7, 17.294], [8.396, 0.038, 18.618], [3.048, 3.471, 20.71], [9.558, 10.466, 22.293], [8.261, 5.221, 22.668], [8.264, 1.721, 22.669], [0.775, 8.908, 16.959], [3.008, 5.225, 22.663], [7.525, 3.84, 14.037], [9.67, 5.124, 18.93], [6.888, 8.719, 21.197], [3.043, 6.978, 20.708], [0.522, 3.471, 20.902], [3.011, 1.722, 22.663], [4.3, 6.97, 22.292], [5.451, 1.718, 22.72], [3.167, 7.108, 18.573], [4.943, 2.004, 15.508], [8.261, 8.718, 22.67], [8.57, 6.753, 18.562], [6.249, 5.74, 12.741], [8.544, 2.747, 15.222], [2.185, 3.096, 16.888], [9.835, 0.045, 12.869], [3.512, 3.604, 15.517], [4.686, 6.131, 18.011], [2.081, 7.202, 12.013], [5.092, 9.798, 14.433], [6.402, 9.177, 15.689], [7.238, 3.261, 16.779], [7.839, 1.211, 14.963], [2.518, 5.193, 15.206], [2.743, 7.412, 13.837], [8.321, 7.34, 12.559]]}, "structure_after_r2SCAN": {"cell_angstrom": [10.5, 10.5, 28.0], "elements": "O Si Si Si O O O Si O O O Si Si O Si O Si Si Si O Si O O Si O O O Si Si O O O O O Si O O Si O O Si O O O O Si O O Si O O O O Si O Si O O O Si Si O O Si O O O O O O O O Hf O O Hf O O O O Hf O O Hf Hf O Hf O O O Hf O Hf O O O O O Hf O Hf O O O Hf O O Hf O O Hf Hf O O Hf O O O O Hf Hf O O O O Hf O Hf O O Hf O O O Hf O O O Hf O Hf O O Hf O Nb O O Nb O Nb O Nb O O O O O", "tags": "11100011111001000110111001011001110001011000001100101011000001110010000121212211121221122211111221212111221211112122221122111122221211222222112111111111111111", "positions_angstrom": [[3.224, 1.822, 11.439], [4.602, 2.599, 11.034], [6.415, 7.362, 9.24], [1.159, 3.825, 6.069], [6.919, 7.622, 6.084], [6.469, 1.469, 6.306], [10.269, 4.033, 9.951], [9.071, 3.589, 10.933], [0.202, 1.406, 14.832], [7.701, 0.584, 11.269], [2.061, 0.047, 13.212], [8.874, 3.632, 6.394], [10.361, 4.846, 8.569], [1.796, 8.66, 18.59], [3.841, 4.795, 5.872], [1.033, 4.197, 7.655], [7.846, 0.888, 6.983], [7.198, 1.418, 9.941], [4.034, 9.008, 10.069], [4.77, 3.497, 5.473], [7.523, 6.09, 11.734], [9.936, 0.858, 10.184], [0.386, 7.886, 12.086], [8.081, 8.376, 6.968], [1.217, 0.791, 8.305], [8.604, 4.89, 11.711], [1.856, 8.238, 7.486], [1.982, 6.433, 14.843], [0.539, 10.456, 9.473], [8.982, 2.022, 6.687], [10.392, 9.069, 8.938], [5.599, 1.6, 10.196], [1.742, 5.4, 11.575], [5.297, 3.17, 12.387], [2.26, 1.358, 7.203], [3.602, 4.779, 7.472], [3.718, 9.927, 8.696], [9.236, 0.909, 11.634], [2.317, 4.683, 5.28], [7.875, 2.902, 10.068], [2.695, 0.327, 11.691], [7.567, 8.204, 8.528], [1.594, 2.268, 6.054], [10.159, 4.002, 5.442], [4.715, 6.122, 5.551], [6.066, 3.047, 6.356], [5.251, 4.509, 14.751], [5.531, 8.444, 10.031], [0.318, 7.854, 7.962], [0.245, 6.421, 8.735], [0.418, 9.206, 14.696], [8.157, 9.908, 6.427], [1.606, 10.254, 10.67], [4.162, 3.597, 8.414], [9.48, 2.471, 12.089], [6.07, 4.222, 13.369], [7.372, 3.883, 5.832], [3.384, 2.216, 8.015], [7.768, 0.681, 8.569], [3.17, 9.232, 7.32], [5.41, 7.195, 6.561], [4.174, 3.801, 10.014], [7.038, 6.273, 10.214], [0.52, 0.128, 13.924], [5.585, 6.609, 8.076], [2.811, 0.039, 6.426], [3.968, 9.87, 11.454], [9.612, 7.793, 6.841], [8.996, 4.578, 7.717], [4.389, 8.449, 6.629], [5.712, 3.369, 7.928], [0.361, 6.519, 14.615], [4.341, 10.233, 22.014], [4.328, 8.467, 18.61], [5.814, 10.234, 20.629], [3.776, 0.258, 14.941], [3.049, 8.491, 22.386], [8.334, 6.732, 20.434], [9.834, 3.054, 16.5], [8.076, 8.583, 14.77], [3.2, 3.193, 18.403], [8.337, 3.233, 20.436], [10.107, 10.209, 17.145], [4.341, 3.234, 22.016], [6.926, 4.986, 20.92], [7.701, 8.468, 18.745], [3.414, 10.138, 18.319], [5.809, 6.735, 20.627], [0.242, 1.483, 22.437], [0.242, 8.485, 22.439], [0.598, 1.524, 17.076], [4.449, 1.428, 18.553], [8.638, 3.374, 18.309], [7.178, -0.147, 16.783], [2.262, 4.97, 18.767], [3.088, 10.235, 20.428], [5.489, 8.482, 22.442], [10.051, 7.493, 17.395], [9.593, 3.233, 22.017], [2.325, 7.186, 16.281], [1.675, 4.988, 20.915], [2.226, -0.046, 16.442], [5.867, 7.322, 15.979], [9.714, 1.635, 18.578], [1.679, 1.486, 20.913], [0.557, 6.737, 20.624], [3.007, 7.766, 10.245], [6.929, 1.484, 20.922], [2.934, 2.118, 14.162], [7.179, 1.49, 18.766], [5.873, 1.496, 17.138], [9.645, 7.805, 13.686], [5.813, 3.235, 20.63], [7.964, 5.857, 16.525], [1.678, 8.486, 20.912], [0.562, 10.236, 20.623], [0.24, 4.985, 22.439], [5.487, 4.985, 22.442], [4.745, 10.197, 16.647], [6.147, 5.183, 16.699], [9.591, 6.734, 22.016], [8.339, 10.228, 20.436], [7.047, 4.848, 18.687], [1.896, 1.526, 18.741], [4.728, 3.453, 17.048], [8.453, -0.181, 18.346], [3.086, 3.236, 20.432], [9.596, 10.232, 22.016], [8.3, 4.986, 22.39], [8.302, 1.486, 22.391], [0.849, 8.674, 16.757], [3.046, 4.99, 22.386], [7.536, 3.724, 13.854], [9.714, 4.926, 18.69], [6.927, 8.484, 20.92], [3.082, 6.744, 20.43], [0.561, 3.236, 20.624], [3.05, 1.487, 22.385], [4.338, 6.736, 22.015], [5.49, 1.484, 22.442], [3.187, 6.846, 18.313], [5.015, 1.777, 15.254], [8.3, 8.484, 22.392], [8.611, 6.535, 18.282], [6.224, 5.612, 12.581], [8.618, 2.629, 14.989], [2.258, 2.859, 16.622], [9.906, -0.059, 12.734], [3.565, 3.371, 15.268], [4.699, 5.851, 17.807], [2.03, 7.07, 11.8], [5.157, 9.549, 14.198], [6.417, 8.954, 15.506], [7.312, 3.029, 16.518], [8.002, 1.073, 14.649], [2.539, 4.922, 14.883], [2.724, 7.213, 13.608], [8.215, 7.33, 12.413]]}, "run_times": ["melt and quench of 2 cells with the learned potential PET-MAD, 64 runs (158 atoms): 1,985 to 5,702 s each on 4 vCPUs (AMD EPYC, Intel Xeon).", "r²SCAN relaxation, 128 runs (158 atoms): 85 to 743 s each on 16 vCPUs (AMD EPYC, Intel Xeon).", "HSE06 single point, 4 runs (158 atoms): 402 to 542 s each on 16 vCPUs (AMD EPYC)."]}